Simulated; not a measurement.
{"formula": "Ni12P5", "space_group": "I4/m", "property": "relaxed structure and formation energy", "method": {"name": "r²SCAN", "program": "dft", "known_error": "On compounds other than oxides and halides in our tests, it missed measured formation enthalpies by 0.06 eV per atom and volumes by 1.6% on average. Its competing phases and elements may have used any of our builds. Put on one zero, their energies agreed within 0.13 meV per atom in nine of ten, but about one magnetic run in fifty ended in another state."}, "notes": ["A learned potential took the relaxation's first steps, and DFT finished it. No distortion of lower symmetry was looked for, except any that an order of spins or orbitals brings, so the crystal may be unstable against one.", "The hull is built from a list of measured and predicted phases of these elements, in the same method. Most of those were relaxed by a learned potential and then loosely by DFT, which in a few left the potential's cell as it was.", "In our tests the cohesive energies of 22 transition metals missed by 0.4 eV per atom on average, and a compound carries its elements' errors in proportion.", "The states at the Fermi level are averaged over about 0.1 eV.", "A label such as Ni1 counts that element's sites, in the structure's order.", "The formation energy is relative to ferromagnetic fcc Ni and black P (measured enthalpies usually start from red P or else from white P, which lies higher).", "Our list of phases has no other structure of this formula, so none was compared."], "structure": {"cell": {"a": 8.54, "c": 5.023}, "sites": [["Ni", "8h", 0.0607, 0.3651, 0], ["Ni", "16i", 0.117, 0.8188, 0.2484], ["P", "2a", 0, 0, 0], ["P", "8h", 0.1949, 0.5866, 0]], "relaxed_in": "r²SCAN", "before_relaxation": {"source": "a measured one from the Crystallography Open Database", "space_group": "I4/m", "cell": {"a": 8.646, "c": 5.07}, "sites": [["Ni", "8h", 0.0609, 0.3655, 0], ["Ni", "16i", 0.1166, 0.8188, 0.249], ["P", "2a", 0, 0, 0], ["P", "8h", 0.1939, 0.5868, 0]]}}, "values": {"formation_energy_eV_per_atom": -0.485, "energy_above_hull_meV_per_atom": 0, "cohesive_energy_eV_per_atom": 4.77, "band_gap_eV": 0.0, "states_at_fermi_level_per_eV_per_atom": 0.55, "unenhanced_sommerfeld_coefficient_mJ_per_K2_per_mol_of_atoms": 1.29, "density_g_per_cm3": 7.79, "volume_Å3_per_atom": 10.77, "magnetic_order": "none", "dimensions_of_bonding": 3, "is_polar": false, "nearest_neighbours_Å": {"Ni–P": 2.2}, "neighbours": {"Ni1": "4 P (1 at 2.21, 1 at 2.22 and 2 at 2.57 Å, the nearest two 111° apart) and 7 Ni at 2.52 to 2.67 Å [1 more P at 3.16 Å]", "Ni2": "4 P at 2.20 to 2.44 Å and 8 Ni at 2.50 to 2.67 Å [NiP₄ tetrahedron, uneven bonds, angles 96 to 114°]", "P1": "8 Ni at 2.22 Å [PNi₈ cube]", "P2": "10 Ni at 2.20 to 2.57 Å"}, "lowest_mixture_of_other_formulas": [{"formula": "Ni2P", "space_group": "Fm-3m", "share_of_atoms": 0.529, "formation_energy_eV_per_atom": -0.524, "structure_is_from": "Alexandria"}, {"formula": "Ni3P", "space_group": "I-4", "share_of_atoms": 0.471, "formation_energy_eV_per_atom": -0.438, "structure_is_from": "the Materials Project"}], "energy_above_that_mixture_meV_per_atom": -2}, "measured": ["Measured at an unlisted temperature: a = 8.646 Å and c = 5.070 Å (Arkiv foer Kemi 23, 335, 1965; COD 1537573). The relaxed volume is 3.3% smaller. In the measured cell, the relaxed fractional coordinates put every atom within 0.01 Å of its measured place.", "Measured: band gap 0 eV (metallic, no gap).", "Measured: density 7.64 g/cm³ (X-ray).", "Measured: volume 11.15 Å³/atom (diffraction)."], "notes_on_the_results": {"notes": ["Through its 4 P, Ni1 shares edges with 9 Ni, and corners with 18 Ni (Ni–P–Ni 67 to 155°). Through its 4 P, Ni2 shares edges with 7 Ni, and corners with 20 Ni (Ni–P–Ni 67 to 180°).", "The Ni₂P in the mixture lies 33 meV per atom below a measured form, which is in space group P-62m (COD 1537576).", "The relaxed crystal is itself among the listed phases, one from the Materials Project, and the Materials Project or the COD lists a sample in its space group.", "No lower state came from starting with parallel spins."]}, "run_times": {"relaxation_and_ground_state": ["r²SCAN single point, 2 runs (17 atoms): 17 s (45 k-points, spin-polarised) and 18 s (160 k-points, light settings) on 4 vCPUs (AMD EPYC).", "r²SCAN single point, 3 runs (17 atoms): from 7 s to 14 s (both of those: 160 k-points, spin-polarised, light settings) on 16 vCPUs (AMD EPYC), summing to 34 s.", "r²SCAN relaxation (17 atoms, 256 k-points, 6 steps): 13 s on 16 vCPUs (AMD EPYC).", "r²SCAN single point with band energies (17 atoms, 256 k-points, bands at 193 k-points): 18 s on 16 vCPUs (AMD EPYC).", "Together these used 20 vCPU-minutes."]}}